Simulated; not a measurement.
{"film": "amorphous In–Ga–Zn oxide (In:Ga:Zn = 3:1:2)", "defect": "an added O₂ molecule", "series": "O₂ molecules in amorphous In–Ga–Zn oxide (In:Ga:Zn = 3:1:2), from site to site", "method": "Plane-wave PAW DFT in our DFT code, at the one k-point (¼, ¼, ¼) and at the film's own fixed lattice. r²SCAN found the structures, with the middle of a smooth cutoff at 330 eV in the searches and then at 540 eV. HSE06, DD-PBE0 and HISS are single points at those structures, at 510 eV. DD-PBE0 has 1/ε∞ = 0.26 of exact exchange, by the film's calculated ε∞, and HISS is a double range-separated hybrid. An even number of electrons was relaxed without spin, and then tested for a lower magnetic state in r²SCAN, but not in the hybrids. \"HSE06, relaxed\" is no single point, but has each structure converged again in HSE06. At each charge DFT relaxed starting structures about the site. Where a first round of those gave a form of the wanted sort, with an even number of electrons, a learned potential proposed more. The lowest form of that sort was taken, which needn't be the lowest in the cell. Where hops were searched, it then settled, step by step, into any lower minimum that it reaches with its charge kept, either over less than 0.2 eV or, if that minimum is no hop away, by a way no higher than its lowest hop. The film wasn't annealed about it. The two added O stay bonded: as a molecule at 0, a superoxide at −1 and a peroxide at −2. Unlike other even forms, the molecule was relaxed with spin, as a triplet, and has to keep at least 1.4 of its spin of 2 on its own atoms. Two separate added O may lie lower, and so may the charge −4, as two oxide ions. The first starts lay within about 3.5 Å of the chosen O, and were followed wherever they relaxed to. No dispersion correction was added, which would lower a molecule's energy in the film. Its turning and rattling are treated as harmonic vibrations, which is crude in a wide void. A formation energy has the Fermi level at the same method's conduction edge, counts O from ½O₂ at rest, and has Kumagai and Oba's correction for a charge's images. A level (q/q′) is the Fermi level at which those charges' lowest forms tie. Unless they say otherwise, levels are counted from the same method's conduction edge in the perfect cell, with its atoms at rest, so a positive one is in the band. The valence edge is that cell's highest filled level, and a level under it means that the holes would rather be in the band. Two charges' forms may lie at different places, and what is calculated from both then includes the energy of that move. The edges are from a 2×2×2 mesh through Γ. Electrons that spread over more than a quarter of the atoms are the band's, and give no value. Atoms' charges and spins, lengths and harmonic wavenumbers are r²SCAN's, the last with all but the defect's own atoms held. A free energy adds the ideal gases, those atoms' modes and an O₂'s spin states, less the chosen O's three modes for each O of the film that those atoms include or replace, and no other change in the film's vibrations or edges. To see whether the glass itself had relaxed, each of r²SCAN's forms was undone and relaxed, which can miss a gain. A form one hop away wasn't, and may include one. It's the end of a hop that was recorded, and others may end lower. In, Ga and Zn count as bonded to O, F or N within 2.65, 2.35 and 2.5 Å, and to Cl within 0.35 more. Two anions are bonded within 2.1 Å, or 2.3 with Cl. A metal's count of O leaves out an added O₂. Its bond to O is broken or made if it passes that length by 0.15 Å on both sides. Coordinates are in Å from the middle of the defect's anions, or from the O that has most of a lone hole, as are a form's distances to the chosen site and to other forms. The film's change leaves out any atom that is added or taken out, with its bonds.", "film's_making": "The film is modelled by 7 cubic, periodic and stoichiometric cells of 168 atoms, with no surface and no hydrogen of their own. A learned potential cooled each from a melt, at 10 K/ps from 1,900 to 700 K, at no pressure. 1 more of this film's cells was dropped for beginning to crystallise. r²SCAN relaxed the cells to zero pressure, though a cube keeps a shear stress of about 1 GPa, and aged them: it put a vacancy (neutral, and +2) or a proton at each O, or a hydride beside each metal atom, relaxed, undid that and relaxed again, and kept any form that was over 0.04 eV lower with no O–O or metal–metal bond. A wider search can still find lower ones. A sputtered or ALD film isn't made so, and its structure may differ.", "known_errors": "At 30 sites of ten such defects in three compositions, r²SCAN's search was repeated with up to twice the starts and other random shakes. Of their 55 forms, 51 kept their energy within 0.05 eV. The other four differed by 0.3 to 0.5 eV (20 to 35% of r²SCAN's mean gap), two each way, so a search can miss a lower form. In cells four times as large, relaxed again in r²SCAN at the lower cutoff and with no new search, 55 formation energies moved by 0.13 eV, and 39 levels by 0.12 (root mean squares; both about 9% of that gap). Those of charged added O, of two holes and of two trapped electrons moved by up to 0.5. At the same structures, 16 r²SCAN levels differed in VASP by 0.04 eV, and 47 formation energies by 0.08 (root mean squares; 3 and 6% of that gap). From each method's conduction edge, 27 two-electron levels of added O, and of N, F or Cl in an O's place, lay on average 0.60 eV higher in r²SCAN than in the RPA with G₀W₀'s edge, and 0.42 higher in HSE06 (20 and 14% of G₀W₀'s gap). DD-PBE0's and HISS's differed from the RPA's by 2 and 4% of it (root mean squares).", "lab_check": "No energy or level of this defect in an amorphous film was compared with a measurement, so those and their trends with composition are unchecked. We found no sound measured energy of a peroxide of In, Ga or Zn. In crystals, the enthalpies of making Li₂O₂, SrO₂ and BaO₂ from their metals' oxides and O₂ were compared with measured ones, at 298 K and with r²SCAN's harmonic modes. HSE06's were too high by 0.29 eV for each added O (a root mean square; 49% of their size), which misses our bar of 0.2 eV, DD-PBE0's by 49%, HISS's by 41% and r²SCAN's by 27%. HSE06's changes between metals were off by 17% of the measured changes, within our bar of 50%. HSE06's gap of amorphous InGaZnO₄ is 21% under measured ones, and DD-PBE0's and HISS's are 8 to 9% over.", "cell": {"atoms": "In36 Ga12 Zn24 O96", "side_Å": 12.97, "film's_density_g/cm³": 6.19}, "site": "cell 1, site 106, an O that was chosen beside its cell's widest void", "cell's_gap_eV": {"r²SCAN": 0.98, "HSE06": 2.08, "DD-PBE0": 2.86, "HISS": 2.97, "HSE06, relaxed": 2.13}, "calculated_static_permittivity_in_the_correction": 13.9, "charges": [{"charge": "0", "starting_structures": "28, of which 2 shared their charge with a band, or had another spin on the molecule", "it_is": "a triplet O₂ molecule", "bonds": ["O–O at 1.213 Å"], "its_anions": [{"atom": "O", "its_metals_(and_how_many_O_each_has)": "In at 2.59 Å (6 O)", "Bader_charge_e": -0.06, "spin": 0.9}, {"atom": "O", "its_metals_(and_how_many_O_each_has)": "none", "Bader_charge_e": -0.11, "spin": 0.87}], "from_the_chosen_site_Å": 2.42, "film's_change": {"furthest_move": "O by 0.16 Å"}, "atoms_within_3.5_Å_xyz": "O 0.19 0.53 0.22; O -0.19 -0.53 -0.22; O 0.18 -0.55 2.52; O -1.62 1.22 -1.82; O 1.54 0.74 -2.17; O -2.71 -0.39 0.49; In 2.60 1.19 -0.46; O 1.31 -2.60 0.55; Ga 1.69 -1.48 1.94; In -1.72 -1.36 2.05; O -1.36 2.54 1.20; O 2.82 -0.12 1.34; In -1.47 -0.65 -2.70; O -0.06 -2.26 -2.30; In 0.09 2.41 -2.16; O 1.07 3.04 -0.44; In -2.81 1.66 0.01; In -0.25 -3.43 -0.52", "its_own_atoms'_wavenumbers_cm⁻¹": [1503, 235, 214, 180, 173, 127], "formation_energy_eV": {"r²SCAN": 0.74, "HSE06": 1.22, "DD-PBE0": 1.2, "HISS": 1.11, "HSE06, relaxed": 1.2}, "to_add_for_a_free_energy_eV": {"against": "0.2 bar of O₂", "100 °C": 0.66, "250 °C": 0.9}}, {"charge": "−1", "starting_structures": "14", "it_is": "a superoxide ion", "bonds": ["O–O at 1.314 Å"], "its_anions": [{"atom": "O", "its_metals_(and_how_many_O_each_has)": "In at 2.35 Å (4 O), In at 2.50 Å (5 O)", "Bader_charge_e": -0.42, "spin": 0.42}, {"atom": "O", "its_metals_(and_how_many_O_each_has)": "Ga at 2.28 Å (4 O), In at 2.34 Å (5 O)", "Bader_charge_e": -0.39, "spin": 0.46}], "from_the_chosen_site_Å": 2.56, "film's_change": {"furthest_move": "O by 0.36 Å"}, "atoms_within_3.5_Å_xyz": "O -0.54 -0.29 -0.24; O 0.54 0.29 0.24; Ga 1.49 -0.83 1.99; O 1.19 -2.22 0.83; O 0.02 0.08 2.71; In -1.36 -0.02 -2.43; In -0.36 -2.78 -0.38; O -0.05 -1.78 -2.25; In 2.30 1.73 -0.30; In -1.82 -0.74 2.13; O 1.38 1.39 -2.14; O -2.88 0.21 0.62; O -1.74 1.91 -1.70; O 2.75 0.46 1.52; O -2.02 -2.53 0.93", "its_own_atoms'_wavenumbers_cm⁻¹": [1190, 421, 299, 241, 216, 179], "highest_filled_Kohn–Sham_level,_where_it's_over_the_valence_edge_and_lies_at_the_defect,_from_the_conduction_edge_eV": {"r²SCAN": -0.74, "HSE06, relaxed": -1.76}, "formation_energy_eV": {"r²SCAN": 0.55, "HSE06": 0.78, "DD-PBE0": 0.42, "HISS": 0.2, "HSE06, relaxed": 0.74}, "of_which_the_images'_correction_in_r²SCAN_eV": 0.08, "to_add_for_a_free_energy_eV": {"against": "0.2 bar of O₂", "100 °C": 0.72}}, {"charge": "−2", "starting_structures": "40", "it_is": "a peroxide ion", "bonds": ["O–O at 1.472 Å"], "its_anions": [{"atom": "O", "its_metals_(and_how_many_O_each_has)": "In at 2.32 Å (5 O), In at 2.33 Å (4 O), In at 2.45 Å (5 O)", "Bader_charge_e": -0.69}, {"atom": "O", "its_metals_(and_how_many_O_each_has)": "Ga at 1.99 Å (4 O), In at 2.20 Å (5 O)", "Bader_charge_e": -0.72}], "from_the_chosen_site_Å": 2.61, "film's_change": {"furthest_move": "O by 0.79 Å", "move_over_0.5_Å": "1 O and 1 In", "bonds_made": "2 In–O and 1 Zn–O"}, "atoms_within_3.5_Å_xyz": "O -0.72 -0.13 -0.09; O 0.72 0.13 0.09; Ga 1.28 -0.49 1.89; In -0.58 -2.44 -0.33; O 0.84 -2.21 1.17; In -1.37 0.25 -2.29; O -0.16 0.47 2.65; In 1.96 1.92 -0.23; O -0.18 -1.58 -2.26; In -1.93 -0.43 2.02; O 1.09 1.69 -2.15; O 2.63 0.75 1.58; O -3.14 0.49 0.58; O -1.94 2.18 -1.67; O -2.31 -2.26 0.99", "its_own_atoms'_wavenumbers_cm⁻¹": [874, 540, 378, 332, 304, 225], "highest_filled_Kohn–Sham_level,_where_it's_over_the_valence_edge_and_lies_at_the_defect,_from_the_conduction_edge_eV": {"r²SCAN": -0.52, "HSE06": -1.61, "DD-PBE0": -2.4, "HSE06, relaxed": -1.55}, "formation_energy_eV": {"r²SCAN": 0.51, "HSE06": 0.65, "DD-PBE0": -0.04, "HISS": -0.24, "HSE06, relaxed": 0.56}, "of_which_the_images'_correction_in_r²SCAN_eV": 0.38, "to_add_for_a_free_energy_eV": {"against": "0.2 bar of O₂", "100 °C": 0.77}}], "between_the_charges'_forms_in_r²SCAN_Å": {"0 and −1": 0.7, "0 and −2": 1.0, "−1 and −2": 0.4}, "levels_from_the_conduction_edge_eV": {"(0/−2)": {"r²SCAN": -0.12, "HSE06": -0.28, "DD-PBE0": -0.62, "HISS": -0.67, "HSE06, relaxed": -0.32}, "(0/−1)": {"r²SCAN": -0.19, "HSE06": -0.43, "DD-PBE0": -0.78, "HISS": -0.92, "HSE06, relaxed": -0.46}, "(−1/−2)": {"r²SCAN": -0.04, "HSE06": -0.13, "DD-PBE0": -0.46, "HISS": -0.43, "HSE06, relaxed": -0.18}}, "correlation_energy_U,_the_second_electron's_level_less_the_first's_eV": {"r²SCAN": 0.14, "HSE06": 0.3, "DD-PBE0": 0.32, "HISS": 0.48, "HSE06, relaxed": 0.29}, "stablest_of_these_charges_at_the_conduction_edge,_before_any_hop": {"r²SCAN": "−2", "HSE06": "−2", "DD-PBE0": "−2", "HISS": "−2", "HSE06, relaxed": "−2"}, "those_methods_agree_on_it": true, "note_on_the_runs": "A run of rough relaxations has up to four, with the time of all and the steps of the longest.", "run_times": ["rough r²SCAN relaxations of a search, in our DFT code, 7 runs (170 atoms): 785 to 2,716 s each on 8 vCPUs (AMD EPYC, Intel Xeon).", "rough r²SCAN relaxations of a search, in our DFT code, 27 runs (168 to 170 atoms): 84 to 2,181 s each on 4 vCPUs (AMD EPYC, Intel Xeon).", "relaxations with a learned potential, and not DFT, 2 runs (170 atoms): 8 to 9 s each on one shared H100.", "r²SCAN relaxation and single point, in our DFT code (170 atoms): 2,148 s on 16 vCPUs (Intel Xeon).", "single points in HSE06, DD-PBE0, HISS, with the search for lower states, in our DFT code, 3 runs (170 atoms): 45 to 294 s each on one H100.", "HSE06 relaxation and single point, in our DFT code, 3 runs (170 atoms): 25 to 76 s each on one H100.", "r²SCAN force constants by finite differences, in our DFT code, 4 runs (168 to 170 atoms): 410 to 1,225 s each on 8 vCPUs (AMD EPYC, Intel Xeon).", "r²SCAN relaxation and single point, in our DFT code, 2 runs (170 atoms): 278 to 470 s each on 8 vCPUs (Intel Xeon).", "the molecule O₂ in each method, in our DFT code (2 atoms): 46 s on one H200.", "rough r²SCAN relaxations of a search, in our DFT code (168 atoms): 13 s on one H200.", "r²SCAN relaxation and single point, in our DFT code (168 atoms): 13 s on one H200.", "single points in HSE06, DD-PBE0, HISS, with the search for lower states, in our DFT code (168 atoms): 37 s on one H200.", "HSE06 relaxation and single point, in our DFT code (168 atoms): 23 s on one H200.", "single points in r²SCAN, HSE06, DD-PBE0, HISS, with the search for lower states, in our DFT code (168 atoms): 118 s on one H200.", "single points in HSE06, with the search for lower states, in our DFT code (168 atoms): 37 s on one H200."]}